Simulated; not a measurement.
{"formula": "GdCd4O(BO3)3", "space_group": "Cm", "property": "relaxed structure and ground state", "method": {"name": "r²SCAN", "program": "VASP 6.6.1", "in_general": "The crystal is relaxed with density functional theory in VASP, a plane-wave PAW code, using r²SCAN, a meta-GGA functional, with spin. DFT starts from a learned potential's guess (PET-MAD or PET-OMat) where that lies near the starting structure, and from the starting structure too where the guess goes far. A few collinear magnetic orders are tried wherever a moment survives, and the relaxation keeps the starting symmetry unless such an order lowers it. All this is at 0 K, for perfectly ordered crystals, without zero-point energy, spin–orbit coupling, a Hubbard U or long-range dispersion forces. VASP gives the energies, forces and stresses, and our own optimiser moves the atoms and the cell, with the stress corrected for the finite cutoff."}, "caution": "Some of these results are doubtful; see the notes after them.", "values": {"volume_Å3_per_atom": 12.02, "density_g_per_cm3": 6.13, "formation_energy_eV_per_atom": -2.225, "cohesive_energy_eV_per_atom": 5.27, "band_gap_eV": 2.59, "least_direct_gap_eV": 2.76, "magnetic_order": "ferromagnetic", "net_spin_moment_μB_per_formula_unit": 7.0, "largest_atomic_spin_moment_μB": 6.85}, "structure": {"cell": {"a": 7.935, "b": 15.714, "c": 3.527, "beta": 100.14}, "sites": [["Gd", "2a", 0.0018, 0, -0.0048], ["Cd", "4b", 0.1435, 0.3875, 0.3356], ["Cd", "4b", 0.2677, 0.1842, 0.6401], ["B", "2a", 0.3751, 0, 0.708], ["B", "4b", 0.4577, 0.3035, 0.0912], ["O", "2a", 0.2011, 0, 0.5866], ["O", "2a", 0.8223, 0, 0.4217], ["O", "4b", 0.0966, 0.1435, 0.0749], ["O", "4b", 0.298, 0.3255, 0.8963], ["O", "4b", 0.4613, 0.0764, 0.768], ["O", "4b", 0.4794, 0.2319, 0.3148]], "relaxed_in": "r²SCAN", "starting_structure": "a measured one from the Crystallography Open Database", "before_relaxation": {"space_group": "Cm", "cell": {"a": 7.992, "b": 15.777, "c": 3.494, "beta": 100.22}, "sites": [["Gd", "2a", 0, 0, 0], ["Cd", "4b", 0.1487, 0.3878, 0.3389], ["Cd", "4b", 0.2664, 0.1782, 0.6449], ["B", "2a", 0.3818, 0, 0.7086], ["B", "4b", 0.4558, 0.3014, 0.0906], ["O", "2a", 0.2108, 0, 0.5966], ["O", "2a", 0.8248, 0, 0.4146], ["O", "4b", 0.094, 0.1472, 0.0786], ["O", "4b", 0.2939, 0.3209, 0.8846], ["O", "4b", 0.4627, 0.0771, 0.7616], ["O", "4b", 0.4752, 0.2303, 0.2996]]}}, "measured": ["Measured at an unlisted temperature: a = 7.992 Å, b = 15.777 Å, c = 3.494 Å and β = 100.22° (Zou et al., Journal of Materials Chemistry, 2012; COD 7208618). The relaxed volume is 0.1% smaller. In the measured cell, the relaxed fractional coordinates put every atom within 0.10 Å of its measured place."], "notes_on_the_results": {"notes": ["Relaxed GdCd₄O(BO₃)₃: space group Cm, 18 atoms in the primitive cell, 12.02 Å³ per atom, 6.13 g/cm³", "Neighbours: Gd has 6 O at 2.25 to 2.39 Å [GdO₆ octahedron, angles 75 to 104°; 2 more O at 3.17 Å]. Cd1 has 6 O at 2.25 to 2.35 Å [CdO₆ octahedron, angles 79 to 102°]. Cd2 has 7 O (5 at 2.28 to 2.39 and 2 at 2.71 to 2.76 Å) [1 more O at 2.94 Å]. B1 and B2 have 3 O at 1.37 to 1.39 Å. O1 has 1 B at 1.37 Å and 2 Gd at 2.32 and 2.39 Å. O2 has 2 Gd at 2.25 and 2.26 Å and 2 Cd at 2.25 Å. O3 has 1 B at 1.39 Å, 2 Cd at 2.30 and 2.31 Å and 1 Gd at 2.38 Å. O4 and O5 have 1 B at 1.38 Å and 3 Cd at 2.28 to 2.39 Å. O6 has 1 B at 1.37 Å and 4 Cd (2 at 2.28 to 2.32 and 2 at 2.71 to 2.76 Å). The shortest Cd–B distance is 2.73 Å, Cd–Cd 3.46 Å, Gd–Gd 3.53 Å and Gd–Cd 3.72 Å.", "Formation energy: −2.225 eV per atom, from ferromagnetic hcp Gd (space group P6_3/mmc), hcp Cd (space group P6_3/mmc), α-rhombohedral B (space group R-3m) and O₂ molecules.", "Magnetism: undecided, since the lowest states are too close to rank with confidence. One has opposed spins and no net moment, and the results here are for another, which is ferromagnetic, with a net moment of 7.00 μB per formula unit (μ₀M = 0.377 T). The moments within atomic spheres, whose radii are about 0.4 of each atom's shortest bond and so grow with it, are Gd 6.85 μB.", "No state is clearly lower than this one, of those found from seven collinear starts. On the structure relaxed from parallel spins, rougher runs with fewer k-points give the states these energies in meV per Gd, by the share of Gd–Gd pairs that are opposed: half at 3.53 Å, all at 7.94 Å and half at 8.80 Å, −4.7; all at 3.53 Å, none at 7.94 Å and none at 8.80 Å, −2.6; all at 3.53 Å, none at 7.94 Å and all at 8.80 Å, −2.6; none at 3.53 Å, all at 7.94 Å and half at 8.80 Å, −1.9; parallel, 0. With the full k-points, and relaxed only where that promised a gain, the best other state lies 2.9 meV per Gd lower. That is within these runs' error, and here parallel spins are shown. The list leaves out further states, from +0.5 up.", "By our own fit to the orders' energies, the couplings compete. So a non-collinear order, which this search leaves out, is likely to be lower.", "Band gap (r²SCAN): 2.59 eV, indirect, from the zone-boundary point k = (0, 1, 0) to Γ. Both edges belong to the majority spin. The least direct gap within one spin is 2.76 eV, at Γ. Here k is in the reciprocal axes of the conventional cell."]}, "run_times": {"this_calculation": ["VASP, r²SCAN single point, 8 runs (spin-polarised, light settings): from 6.6 min (18 atoms, 32 k-points) to 26 min (36 atoms, 10 k-points) on 4 vCPUs (AMD EPYC), summing to 1.8 h.", "VASP, r²SCAN single point, 6 runs (spin-polarised): from 6.8 min (36 atoms, 10 k-points, light settings) to 35 min (72 atoms, 8 k-points, light settings) on 16 vCPUs, summing to 1.7 h.", "VASP, r²SCAN single point, 2 runs (72 atoms, spin-polarised): 34 min (3×3×3 k-mesh) and 71 min (32 k-points) on 32 vCPUs (AMD EPYC).", "The learned potential PET-OMat, finite-difference Hessian to precondition DFT's relaxation (18 atoms): 11 s on 4 vCPUs (AMD EPYC).", "VASP, r²SCAN relaxation (18 atoms, 24 k-points, spin-polarised, 3 steps): 7.8 min on 16 vCPUs (AMD EPYC).", "VASP, r²SCAN single point with band energies (18 atoms, 128 k-points, bands at 106 k-points, spin-polarised): 18 min on 16 vCPUs (AMD EPYC).", "Together these used 97 vCPU-hours."]}}